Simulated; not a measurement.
{"formula": "Sr4Fe3MoO12", "space_group": "Im-3m", "property": "magnetic ordering temperature, exchange couplings and magnons", "method": {"name": "r²SCAN linear response, with a classical Monte Carlo", "program": "The DFT code and UppASD 6.0.2"}, "notes": ["These values belong to the calculated collinear order, which may well not be the real one, and another order would have others.", "The spins are turned slightly, with all the electrons free to relax, and the energy is mapped on E = −Σ J e·e over pairs of unit vectors, so a positive J favours parallel spins.", "The response leaves out the U with which the crystal was relaxed.", "The model leaves out anisotropy, which can hold a collinear order against a small gain.", "The Curie–Weiss temperature is much rougher than an ordering temperature, and can have the wrong sign where couplings compete.", "A coupling's neighbours are the number of such pairs that an atom of its first site has, on average.", "With the same couplings, quantum spins S would have mean-field and Curie–Weiss temperatures (S + 1)/S times as large as these classical ones.", "An element's sites are numbered as they come in the structure.", "The remaining notes are on the crystal's structure and ground state.", "In our tests on oxides, the gap in r²SCAN with a U missed measured ones by 0.5 eV on average, and was about as often too wide as too narrow.", "r²SCAN+U can choose the wrong magnetic order, or give one to a crystal that really has none."], "caution": "Some of these results are doubtful; see the notes after them.", "structure": {"cell": {"a": 7.845}, "sites": [["Sr", "8c", 0.25, 0.25, 0.25], ["Fe", "6b", 0, 0.5, 0.5], ["Mo", "2a", 0, 0, 0], ["O", "12d", 0.25, 0, 0.5], ["O", "12e", 0.2415, 0, 0]], "relaxed_in": "r²SCAN+U (U = 2.5 eV on Fe and 2.7 eV on Mo)", "starting_structure": "a calculated one from the Alexandria database"}, "values": {"neel_temperature_K": null, "mean_field_temperature_K": null, "curie_weiss_temperature_K": -253, "model_keeps_the_order": false, "magnon_bandwidth_meV": null, "mean_spins_with_what_they_induce_μB": {"Fe": 4.58}, "chief_couplings": [{"pair": "Fe–Fe", "distance_Å": 3.92, "neighbours": 1.33, "spins": "opposed", "J_meV": -39.4}, {"pair": "Fe–Fe", "distance_Å": 3.92, "neighbours": 2.67, "spins": "parallel", "J_meV": 16.1}, {"pair": "Fe–Fe", "distance_Å": 5.55, "neighbours": 2.67, "spins": "parallel", "J_meV": -5.4}, {"pair": "Fe–Fe", "distance_Å": 5.55, "neighbours": 5.33, "spins": "opposed", "J_meV": -1.4}, {"pair": "Fe–Fe", "distance_Å": 6.79, "neighbours": 5.33, "spins": "opposed", "J_meV": -0.7}, {"pair": "Fe–Fe", "distance_Å": 6.79, "neighbours": 2.67, "spins": "opposed", "J_meV": 0.0}, {"pair": "Fe–Fe", "distance_Å": 7.85, "neighbours": 6, "spins": "parallel", "J_meV": {"from": -12.1, "to": -0.1}}]}, "ground_state": {"method": "r²SCAN+U", "program": "dft", "energy_above_hull_meV_per_atom": 14, "magnetic_order": "antiferromagnetic"}, "notes_on_the_results": {"notes": ["In this calculation it is an insulator, with a gap of 0.10 eV. That is judged on a k-mesh, between whose points so narrow a gap may close. The moment on O1 (0.22 μB) counts as induced, and not as a spin. Induced moments are by Hirshfeld's partitioning.", "All of one atom's couplings add up to: Fe +61.8 meV. In such a sum each counts as positive where it favours this order. The model fades them out between 7 and 14 Å, and each sum is of the faded ones, though the chief couplings are given whole. Pairs that the crystal's symmetry relates have different couplings in this order, which no Heisenberg model on a rigid lattice would give. One cause may be that the order strains the cell, so that the pairs' lengths differ from those listed by up to 0.08 Å. The couplings are therefore averaged, and then add up to: Fe −23.8 meV. In the model, parallel spins lie 21 meV per spin above this order, with the structure held.", "Cooled in UppASD, the model ends in a spiral or canted state, 28 meV per spin below this order. In that state the Fe–Fe pairs at 5.55 Å that are opposed in this order have a mean cosine of 0.00, and the Fe–Fe pairs at 7.85 Å that are parallel in this order have a mean cosine of −0.99. That is for the averaged couplings. With those that were calculated, a small turn lowers this order's energy markedly, so a canted state or another order may lie lower.", "In a classical Monte Carlo (UppASD) the cooled state orders at 77 K, against 121 K in mean field. Since that state isn't the collinear order that was calculated, neither of its temperatures is given as a value. Couplings from small turns may not hold so far from the calculated order, so they suggest only that turning some spins would lower it.", "The response is on a k-mesh of 250 points, with a smearing of 0.1 eV. The DFT code warned that this smearing is too wide for a gap on that mesh, so the couplings may be far from those at 0 K.", "For Cr, Mn, Fe and Ni, r²SCAN's couplings are usually too strong (judging by Alaei et al., arXiv:2504.15764). Classical spins order too low, which partly hides that in the temperature.", "The remaining notes are on the crystal's structure and ground state.", "Another structure of this formula, one from the Materials Project in space group P4/mmm, lies 6 meV per atom below the crystal.", "In its magnetic order, a distortion strains the crystal by up to 1.0% and shifts atoms by up to 0.05 Å, which is averaged out in the structure that is given."]}, "run_times": {"this_property": ["r²SCAN single point (40 atoms, 36 k-points, spin-polarised, light settings): 9 s on 16 vCPUs (AMD EPYC).", "r²SCAN single point with exchange couplings (40 atoms, 250 k-points, spin-polarised): 13 min on 16 vCPUs (AMD EPYC).", "UppASD, classical Heisenberg Monte Carlo temperature scan with the model's ground state (6 spins and 414 couplings per cell, supercells of some thousands of spins): 8.5 min on 2 vCPUs (AMD EPYC).", "Together these used 3.7 vCPU-hours."]}}